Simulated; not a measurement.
{"material": "Hf0.5Zr0.5O2 with Ge on 6.25% of the cation sites and uncompensated vacancies on 1.56% of the O sites, stress-free", "series": ["Hf0.5Zr0.5O2 with 2 Ge on cation sites and n uncompensated anion vacancies, in a cell of 32 formula units, stress-free: the number n changes", "Hf0.5Zr0.5O2 with 2 X on cation sites and 1 uncompensated anion vacancy, in a cell of 32 formula units, stress-free: the element X changes", "Hf0.5Zr0.5O2 with n Ge on cation sites and 1 uncompensated anion vacancy, in a cell of 32 formula units, stress-free: the number n changes", "Fluorite oxides with 2 Ge on cation sites and 1 uncompensated anion vacancy, in a cell of 32 formula units, stress-free: the host changes"], "method": "Plane-wave PAW DFT in our DFT code, with static nuclei, in a neutral periodic cell of 32 formula units, Hf15Zr15Ge2O63. Structures were searched with the learned potential PET-MAD, which also proposed the steps, and relaxed on r²SCAN+rVV10's forces at the k-point (¼, ¼, ¼). Values in r²SCAN, PBEsol and LDA are each relaxed again in that functional, on its own lattice, and HSE06's are single points on the r²SCAN+rVV10 structures. Energies, gaps and charges are taken on four k-points that include Γ, after a search for lower electronic states, which also tries spin in the main method, and in the others if the gap is narrow. A gap is between the last filled and the first empty level there, a defect's included. The smooth cutoff is centred at 570 eV, or 510 eV in HSE06. The cell's edges are free and its angles held. The polar phase's long axis is a, its polar and spacer layers alternate along b, and its polar axis is c. Space groups are those of the pure oxides. The starting state was tested for a plateau by relaxing its atoms further, towards 0.001 eV/Å, and then its cell if they moved, and any fall of over 0.5 meV per formula unit was kept. The reversed states and any minimum on a route weren't tested so. The cations are in one fixed quasi-random arrangement. VASP 6.6.1 repeated the r²SCAN+rVV10 points at (¼, ¼, ¼) and 600 eV. Coordinations are Hoppe's effective ones, with their weighted bond lengths. The dopants' and vacancies' sites aren't searched again in the reversed state, so it can differ in energy. Uniform reversal is a climbing elastic band on which the rows of anions along c are held in step, as is the ions' net shift along a and b. The atoms are otherwise free. A barrier is its top over the starting state. That top wasn't tested for a second unstable direction, so a lower way may lie beside it. The polarisation is half the charge that a reversal moves along c, by Berry phases. Those phases, and the images' and the reversed state's energies, are at (¼, ¼, ¼). The steepest slope is the field along c at which the band's own path would run downhill throughout. Nothing is relaxed in a field, so it only estimates the intrinsic coercive field. Real films switch by nuclei and moving walls, at lower fields. The free path holds no atoms, and its barrier depends on the cell's size. It was searched with PET-MAD, on which its way between the saddles rests. The other methods have only the saddle that is highest in the main one.", "known_errors": ["The checks against measurements give mean differences, for r²SCAN+rVV10 unless another method is named. Our marks were set beforehand. A value's is in brackets, and changes between compositions or stresses have to be within 50% of their size, with 80% going the right way.", "The polarisation by the tetragonal route, against spontaneous ones inferred from Y-doped HfO2 films: 12% off on 3 values (mark 20%). This met our marks.", "That polarisation, against √3 times the remanent one of (111) HfO2 films with Ce, Y or Zr: 2.1 times as large on 5 values (mark 20%); the changes are 46% off; 2 of 2 go the right way. This missed our marks. A remanent value counts only the part of a film that is polar and switches.", "The steepest slope of a uniform reversal's energy against its polarisation, on the route where it's least, against the coercive fields along c of (111) HfO2 films with Ce, Y or Zr: 7.7 times as large on 5 values (mark 50%). This missed our marks. Films switch by nuclei and moving walls.", "Barriers have no measured values. Other dopants weren't checked, nor the effects of vacancies or strain.", "VASP's r²SCAN+rVV10 differs by 4% on 22 barriers (of 74 meV per formula unit on average).", "In undoped crystals, on 24 barriers (of 106 meV per formula unit on average), the differences from the RPA are 5% for r²SCAN+rVV10, 7% for r²SCAN, 5% for PBEsol, 9% for LDA and 12% for HSE06.", "The free path is searched twice, the second time harder, and the lower sound one is kept. ", "Our DFT code warns that the Berry phases' mesh is coarse, but 2×2×4 k-points changed 15 polarisations by 0.3% at most.", "Another quasi-random arrangement of the dopants changed 48 uniform barriers by 11% on average, and 37 meV per formula unit at most."], "doubts": ["Some of these results are doubtful; see the notes after them."], "starting_state": {"r²SCAN+rVV10": {"a_b_c_A": [5.267, 5.024, 5.067], "volume_per_cation_site_A3": 33.52, "by_element": {"Ge": {"coordination": 4.1, "bond_A": 1.952, "bader_charge_e": 1.92}, "Hf": {"coordination": 6.6, "bond_A": 2.125, "bader_charge_e": 2.73}, "Zr": {"coordination": 6.5, "bond_A": 2.137, "bader_charge_e": 2.69}, "O": {"coordination": 3.3, "bond_A": 2.118, "bader_charge_e": -1.35}}, "mean_anion_shifts_from_fluorite_A": {"tetragonal_along_a": 0.363, "polar_along_c": 0.247, "antipolar_along_c": 0.274}}, "gap_eV": {"r²SCAN+rVV10": 3.01, "HSE06": 3.77}}, "uniform_reversal": {"by the tetragonal structure": {"motion": "The threefold oxygens go back through their fluorite sites, and the same layers end polar.", "barrier_meV_per_formula_unit": {"r²SCAN+rVV10": 37.0, "r²SCAN": 35.5, "PBEsol": 39.2, "HSE06": 34.1, "r²SCAN+rVV10 in VASP": 39.5}, "polarisation_uC_per_cm2": {"r²SCAN+rVV10": 43.8, "r²SCAN": 41.2, "PBEsol": 45.3, "LDA": 47.9}, "steepest_slope_as_a_field_there_and_back_MV_per_cm": {"r²SCAN+rVV10": [10.6, 10.9], "r²SCAN": [10.4, 11.1], "PBEsol": [11.8, 7.3], "LDA": [11.1, 8.2]}, "reversed_state's_energy_meV_per_formula_unit": {"r²SCAN+rVV10": 23.1, "r²SCAN": 21.3, "PBEsol": 22.8, "LDA": 23.9}, "r²SCAN+rVV10": {"tetragonal_minimum": "a distorted one, in which only 61% of the Hf and Zr that could have eight bonds keep them", "anions'_mean_travel_against_the_cations_A": 0.47, "effective_charge_of_an_anion_over_that_travel_e": -1.98, "images": {"charge_switched_uC_per_cm2": [0.0, 5.4, 11.7, 19.6, 26.6, 32.4, 38.6, 49.1, 59.8, 70.8, 76.0, 82.0, 87.6], "energy_meV_per_formula_unit": [0.0, 7.5, 20.0, 24.6, 20.3, 7.8, 1.4, 10.3, 26.6, 37.1, 34.9, 27.8, 23.1], "largest_force_left_eV_per_A": 0.07}}, "top": {"r²SCAN+rVV10": {"a_b_c_A": [5.252, 5.062, 5.06], "volume_per_cation_site_A3": 33.63, "by_element": {"Ge": {"coordination": 3.6, "bond_A": 1.872, "bader_charge_e": 1.92}, "Hf": {"coordination": 6.2, "bond_A": 2.115, "bader_charge_e": 2.73}, "Zr": {"coordination": 6.2, "bond_A": 2.128, "bader_charge_e": 2.69}, "O": {"coordination": 3.0, "bond_A": 2.102, "bader_charge_e": -1.35}}, "mean_anion_shifts_from_fluorite_A": {"tetragonal_along_a": 0.336, "polar_along_c": -0.127, "antipolar_along_c": -0.112}}, "gap_eV": {"r²SCAN+rVV10": 3.41, "HSE06": 4.18}}}, "with the layers changing roles": {"motion": "The spacer layers turn polar as the polar ones turn into spacers. Halfway is the Pbcn structure, or the tetragonal one where the antipolar shift vanishes.", "barrier_meV_per_formula_unit": {"r²SCAN+rVV10": 81.1, "r²SCAN": 56.4, "PBEsol": 81.2, "HSE06": 45.9, "r²SCAN+rVV10 in VASP": 85.1}, "HSE06_along_the_band": {"about": "The r²SCAN+rVV10 top is image 5, where the start is 0. HSE06 was run on each inner image whose r²SCAN+rVV10 energy over the start is positive and exceeds 80% of HSE06's at that top, and its highest counts as its top. Its own path wasn't relaxed.", "energy_by_image_meV_per_formula_unit": {"2": 24.3, "3": 38.0, "4": 38.7, "5": 33.2, "6": 28.9, "7": 31.1, "8": 36.7, "9": 45.9, "10": 40.5, "11": 22.3}}, "another_way": "In r²SCAN+rVV10 this band keeps an antipolar shift halfway, as the Pbcn structure does. A second band to the same state, begun by the tetragonal structure, has a barrier of 49.2 meV per formula unit. So this route's other values aren't for the lowest way to that state.", "polarisation_uC_per_cm2": {"r²SCAN+rVV10": 44.9, "r²SCAN": 42.5, "PBEsol": 45.9, "LDA": 48.6}, "steepest_slope_as_a_field_there_and_back_MV_per_cm": {"r²SCAN+rVV10": [15.3], "r²SCAN": [11.0, 13.5], "PBEsol": [13.8, 14.4]}, "reversed_state's_energy_meV_per_formula_unit": {"r²SCAN+rVV10": 17.9, "r²SCAN": 16.5, "PBEsol": 18.6, "LDA": 20.8}, "no_field": "In LDA the band takes another way, or is too irregular for one.", "antipolar_shift_near_halfway_A": {"r²SCAN+rVV10": 0.34, "r²SCAN": 0.37, "PBEsol": 0.35, "LDA": 0.01}, "r²SCAN+rVV10": {"anions'_mean_travel_against_the_cations_A": 0.493, "effective_charge_of_an_anion_over_that_travel_e": -1.94, "images": {"charge_switched_uC_per_cm2": [0.0, 9.5, 20.3, 30.4, 39.1, 46.3, 47.5, 50.0, 53.3, 63.0, 72.9, 81.6, 89.8], "energy_meV_per_formula_unit": [0.0, 11.5, 41.3, 67.0, 79.1, 81.3, 80.9, 80.9, 81.0, 75.5, 56.9, 30.0, 17.9], "largest_force_left_eV_per_A": 0.05}}, "top": {"r²SCAN+rVV10": {"a_b_c_A": [5.572, 4.975, 5.159], "volume_per_cation_site_A3": 35.75, "by_element": {"Ge": {"coordination": 4.6, "bond_A": 1.958, "bader_charge_e": 1.96}, "Hf": {"coordination": 5.7, "bond_A": 2.079, "bader_charge_e": 2.73}, "Zr": {"coordination": 5.6, "bond_A": 2.09, "bader_charge_e": 2.7}, "O": {"coordination": 2.8, "bond_A": 2.075, "bader_charge_e": -1.35}}, "mean_anion_shifts_from_fluorite_A": {"tetragonal_along_a": 0.517, "polar_along_c": -0.004, "antipolar_along_c": 0.336}}, "gap_eV": {"r²SCAN+rVV10": 3.01, "HSE06": 3.7}}}, "across the cation planes": {"motion": "The threefold oxygens go on through a plane of cations, by the Pbcm structure. That moves charge the opposite way to the other two routes.", "barrier_meV_per_formula_unit": {"r²SCAN+rVV10": 146.2, "r²SCAN": 158.4, "PBEsol": 145.6, "LDA": 141.2, "HSE06": 176.3, "r²SCAN+rVV10 in VASP": 148.4}, "polarisation_uC_per_cm2": {"r²SCAN+rVV10": 72.6, "r²SCAN": 74.1, "PBEsol": 71.8, "LDA": 71.5}, "steepest_slope_as_a_field_there_and_back_MV_per_cm": {"r²SCAN+rVV10": [15.5, 14.9], "r²SCAN": [16.1, 16.1], "PBEsol": [14.6, 14.4], "LDA": [15.1]}, "reversed_state's_energy_meV_per_formula_unit": {"r²SCAN+rVV10": 6.4, "r²SCAN": 6.0, "PBEsol": 4.9, "LDA": 5.4}, "r²SCAN+rVV10": {"anions'_mean_travel_against_the_cations_A": 0.75, "effective_charge_of_an_anion_over_that_travel_e": -2.06, "images": {"charge_switched_uC_per_cm2": [0.0, 8.6, 21.3, 35.9, 52.8, 71.6, 93.0, 111.7, 127.6, 140.0, 145.2], "energy_meV_per_formula_unit": [0.0, 9.6, 47.4, 87.1, 128.4, 146.4, 128.1, 91.2, 44.2, 17.8, 6.4], "largest_force_left_eV_per_A": 0.07}}, "top": {"r²SCAN+rVV10": {"a_b_c_A": [5.269, 4.967, 5.005], "volume_per_cation_site_A3": 32.74, "by_element": {"Ge": {"coordination": 4.2, "bond_A": 1.969, "bader_charge_e": 1.92}, "Hf": {"coordination": 6.1, "bond_A": 2.109, "bader_charge_e": 2.71}, "Zr": {"coordination": 6.2, "bond_A": 2.13, "bader_charge_e": 2.67}, "O": {"coordination": 3.0, "bond_A": 2.096, "bader_charge_e": -1.34}}, "mean_anion_shifts_from_fluorite_A": {"tetragonal_along_a": 0.365, "polar_along_c": 0.611, "antipolar_along_c": 0.603}}, "gap_eV": {"r²SCAN+rVV10": 3.19, "HSE06": 4.0}}}}, "easiest_uniform_route": {"r²SCAN+rVV10": "by the tetragonal structure", "r²SCAN": "by the tetragonal structure", "PBEsol": "by the tetragonal structure", "HSE06": "by the tetragonal structure", "r²SCAN+rVV10 in VASP": "by the tetragonal structure", "note": "r²SCAN+rVV10 counts the second band with the layers changing roles. The other methods have only the first bands."}, "lowest_free_path_found": {"search": "PET-MAD relaxed 14 paths, towards 3 reversed states. The one that was kept, by its r²SCAN+rVV10 top, began as the route by the tetragonal structure, taken as a moving front. It has 2 high summits in PET-MAD, of which r²SCAN+rVV10 refined 1. No path began from the second, lower band with the layers changing roles, which might have led to a lower one.", "barrier_meV_per_formula_unit": {"r²SCAN+rVV10": 31.1, "r²SCAN": 28.6, "PBEsol": 32.1, "LDA": 32.5, "HSE06": 26.8, "r²SCAN+rVV10 in VASP": 33.1}, "note": "Its rows of oxygen are in step at its top, as at a saddle of uniform reversal, though a single atom can lead the motion there. That top is lower than the bands above found.", "r²SCAN+rVV10": {"barrier_eV_per_cell": 1.0, "rows_of_oxygen_at_the_top": {"under a fifth of the way": 0, "on their way": 3, "over four fifths of the way": 5}}, "top": {"r²SCAN+rVV10": {"a_b_c_A": [5.256, 5.063, 5.062], "volume_per_cation_site_A3": 33.67, "by_element": {"Ge": {"coordination": 3.8, "bond_A": 1.883, "bader_charge_e": 1.93}, "Hf": {"coordination": 6.3, "bond_A": 2.119, "bader_charge_e": 2.73}, "Zr": {"coordination": 6.2, "bond_A": 2.126, "bader_charge_e": 2.69}, "O": {"coordination": 3.1, "bond_A": 2.104, "bader_charge_e": -1.35}}, "mean_anion_shifts_from_fluorite_A": {"tetragonal_along_a": 0.338, "polar_along_c": -0.131, "antipolar_along_c": -0.123}}, "gap_eV": {"r²SCAN+rVV10": 3.41, "HSE06": 4.19}}}, "changes": {"from": "Hf0.5Zr0.5O2 with Ge on 6.25% of the cation sites, stress-free", "the barrier to uniform reversal by the tetragonal structure, in meV per formula unit": {"r²SCAN+rVV10": 7.1, "r²SCAN": 7.8, "PBEsol": 8.5, "HSE06": 9.4, "methods_agree_on_the_sign": "yes"}, "the barrier to uniform reversal with the layers changing roles, in meV per formula unit": {"r²SCAN+rVV10": 30.2, "r²SCAN": 28.0, "PBEsol": 27.5, "HSE06": 29.2, "methods_agree_on_the_sign": "yes among these, but there is no value in LDA", "note": "The other case's record lists a doubt on this."}, "the barrier to uniform reversal across the cation planes, in meV per formula unit": {"r²SCAN+rVV10": -12.3, "r²SCAN": -17.9, "PBEsol": -12.0, "LDA": -8.6, "HSE06": -20.1, "methods_agree_on_the_sign": "yes"}, "the barrier on the lowest free path found, in meV per formula unit": {"methods_agree_on_the_sign": "yes among these, but there is no value in r²SCAN, PBEsol and LDA", "note": "In the other case the free path's top may not be its true saddle. The two paths lead to different reversed states, by different routes, which the methods can rank differently. The two paths differ in kind, as only one has its rows in step at its top."}, "the polarisation that reverses by the tetragonal structure, in μC/cm²": {"r²SCAN+rVV10": -1.1, "r²SCAN": -0.8, "PBEsol": -0.8, "LDA": -1.2, "methods_agree_on_the_sign": "yes"}, "the polarisation that reverses across the cation planes, in μC/cm²": {"r²SCAN+rVV10": -4.6, "r²SCAN": -5.1, "PBEsol": -4.2, "LDA": -3.6, "methods_agree_on_the_sign": "yes"}}, "r²SCAN+rVV10_structure_at_the_top_by_the_tetragonal_structure": {"cell_A": [[10.503, 0.0, 0.0], [0.0, 10.124, 0.0], [0.0, 0.0, 10.12]], "fractional_positions": {"Ge": "0.9887 0.0033 0.0231; 0.2895 0.4655 0.2742", "Hf": "0.9901 0.0105 0.5249; 0.0020 0.2517 0.7788; 0.9859 0.5099 0.5213; 0.0095 0.7601 0.2636; 0.2350 0.2498 0.5276; 0.2350 0.7400 0.5086; 0.5194 0.2371 0.2835; 0.4921 0.2519 0.7815; 0.5060 0.5146 0.0175; 0.4924 0.4984 0.5280; 0.5065 0.7421 0.2731; 0.7587 0.0138 0.7782; 0.7350 0.2550 0.0241; 0.7404 0.2412 0.5344; 0.7374 0.7551 0.0297", "Zr": "0.0117 0.2520 0.2666; 0.9891 0.5174 0.0344; 0.0090 0.7545 0.7746; 0.2624 0.0102 0.2719; 0.2531 0.9982 0.7693; 0.2401 0.2485 0.0195; 0.2477 0.5064 0.7721; 0.2448 0.7445 0.0253; 0.4922 0.0046 0.0211; 0.4840 0.0041 0.5294; 0.5007 0.7471 0.7649; 0.7609 0.9992 0.2760; 0.7518 0.5004 0.2792; 0.7626 0.5130 0.7780; 0.7417 0.7489 0.5291", "O": "0.1626 0.1424 0.1667; 0.1048 0.1250 0.4055; 0.1380 0.1204 0.6563; 0.0914 0.1129 0.9202; 0.0862 0.3634 0.1075; 0.1704 0.3723 0.3743; 0.0803 0.3592 0.6175; 0.1643 0.3445 0.8569; 0.1353 0.6372 0.1495; 0.0803 0.6452 0.4125; 0.1421 0.6191 0.6486; 0.1057 0.6115 0.8983; 0.0860 0.8874 0.1105; 0.1675 0.8632 0.3593; 0.0847 0.8624 0.6160; 0.1722 0.8448 0.8609; 0.4047 0.1508 0.1442; 0.3582 0.1324 0.4031; 0.3886 0.1354 0.6527; 0.3448 0.1261 0.8977; 0.4178 0.3769 0.3834; 0.3390 0.3865 0.6358; 0.3984 0.3763 0.9147; 0.4064 0.6527 0.1225; 0.3383 0.6153 0.3789; 0.3911 0.6368 0.6310; 0.3580 0.6288 0.8845; 0.3345 0.9042 0.1146; 0.4156 0.8837 0.3740; 0.3310 0.8893 0.6173; 0.4182 0.8932 0.8671; 0.6547 0.1250 0.1530; 0.6100 0.1034 0.4026; 0.6377 0.1141 0.6538; 0.5962 0.1352 0.9034; 0.5771 0.3723 0.1436; 0.6657 0.3534 0.3879; 0.5831 0.3578 0.6387; 0.6514 0.3863 0.8954; 0.6463 0.6187 0.1451; 0.5920 0.6067 0.3929; 0.6413 0.6129 0.6452; 0.6079 0.6334 0.8949; 0.5878 0.8675 0.1315; 0.6700 0.8463 0.3680; 0.5846 0.8578 0.6209; 0.6654 0.8789 0.8852; 0.9119 0.1227 0.1311; 0.8546 0.1412 0.3908; 0.8913 0.1377 0.6433; 0.8405 0.1640 0.8826; 0.8365 0.3861 0.1278; 0.9206 0.3979 0.3671; 0.8309 0.3928 0.6255; 0.9174 0.4092 0.8705; 0.8870 0.6362 0.1591; 0.8385 0.6241 0.4093; 0.8936 0.6362 0.6536; 0.8568 0.6540 0.9019; 0.8442 0.8873 0.1263; 0.9142 0.8940 0.3791; 0.8365 0.8925 0.6349; 0.9253 0.9187 0.8787"}}, "notes_on_the_results": {"doubts": ["The free path reaches the same state as the route by the tetragonal structure over a lower top whose rows are also in step, so that band's barrier may be only an upper bound. The rest of the free path needn't be uniform, though.", "In LDA the band with the layers changing roles settled on another way than in r²SCAN+rVV10, so its top (44.9 meV per formula unit) isn't counted as this route's barrier."]}, "run_times": ["tighter r²SCAN+rVV10 relaxations of the phases in our DFT code, 4 runs (95 atoms): 57 to 155 s each on 8 vCPUs (AMD EPYC, Intel Xeon).", "one route's r²SCAN+rVV10 relaxations and elastic bands in our DFT code, with starts and steps from PET-MAD, 5 runs (95 atoms): 744 to 2,305 s each on 8 vCPUs (AMD EPYC, Intel Xeon).", "a search for paths with PET-MAD, and its r²SCAN+rVV10 saddles in our DFT code, 2 runs (95 atoms): 775 to 1,122 s each on 16 vCPUs (Intel Xeon).", "r²SCAN+rVV10 single points in our DFT code, with a search for lower electronic states and Bader charges (95 atoms): 1,068 s on 8 vCPUs (AMD EPYC).", "the phases, bands and saddle relaxed again in r²SCAN, in our DFT code, with steps from PET-MAD (95 atoms): 2,200 s on 8 vCPUs (Intel Xeon).", "tighter r²SCAN relaxations of the phases in our DFT code (95 atoms): 195 s on 8 vCPUs (AMD EPYC).", "r²SCAN single points in our DFT code, with a search for lower electronic states (95 atoms): 810 s on 8 vCPUs (Intel Xeon).", "the phases, bands and saddle relaxed again in PBEsol, in our DFT code, with steps from PET-MAD (95 atoms): 1,376 s on 8 vCPUs (AMD EPYC).", "tighter PBEsol relaxations of the phases in our DFT code (95 atoms): 266 s on 8 vCPUs (Intel Xeon).", "PBEsol single points in our DFT code, with a search for lower electronic states (95 atoms): 217 s on 8 vCPUs (Intel Xeon).", "the phases, bands and saddle relaxed again in LDA, in our DFT code, with steps from PET-MAD (95 atoms): 2,237 s on 8 vCPUs (AMD EPYC).", "tighter LDA relaxations of the phases in our DFT code (95 atoms): 211 s on 8 vCPUs (Intel Xeon).", "LDA single points in our DFT code, with a search for lower electronic states (95 atoms): 178 s on 8 vCPUs (Intel Xeon).", "HSE06 single points in our DFT code, with a search for lower electronic states, 2 runs (95 atoms): 65 to 90 s each on one H100.", "r²SCAN+rVV10 single points in our DFT code, with a search for lower electronic states and Berry phases (95 atoms): 980 s on 16 vCPUs (AMD EPYC).", "r²SCAN single points in our DFT code, with a search for lower electronic states and Berry phases (95 atoms): 1,942 s on 8 vCPUs (Intel Xeon).", "PBEsol single points in our DFT code, with a search for lower electronic states and Berry phases (95 atoms): 619 s on 8 vCPUs (Intel Xeon).", "LDA single points in our DFT code, with a search for lower electronic states and Berry phases (95 atoms): 526 s on 8 vCPUs (Intel Xeon).", "r²SCAN+rVV10 single points in our DFT code, with a search for lower electronic states (95 atoms): 97 s on 16 vCPUs (AMD EPYC)."]}